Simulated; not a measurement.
{"formula": "Ce2CoIn8", "space_group": "P4/mmm", "property": "altermagnetism and spin splitting", "method": {"name": "r²SCAN", "program": "dft", "known_error": "Its classing of a given order agreed with a second analysis for all 137 antiferromagnets in our tests, so it is as sure as the calculated order and structure."}, "notes": ["The remaining notes are on the crystal's structure and ground state.", "r²SCAN leaves the 4f electron of trivalent Ce at the Fermi level, which can make an insulator a metal. A partly filled 4f shell has several states in r²SCAN, and a calculation can end in one that is up to 0.1 eV per atom above the lowest.", "r²SCAN can give a metal moments that are too large, or that the real one lacks, and can choose the wrong order."], "structure": {"cell": {"a": 4.657, "c": 12.237}, "sites": [["Ce", "2g", 0, 0, 0.3044], ["Co", "1a", 0, 0, 0], ["In", "2e", 0, 0.5, 0.5], ["In", "2h", 0.5, 0.5, 0.3064], ["In", "4i", 0, 0.5, 0.1174]], "relaxed_in": "r²SCAN", "starting_structure": "a measured one from the Crystallography Open Database"}, "values": {"is_altermagnet": false, "largest_spin_moment_within_a_sphere_μB": 1.07}, "ground_state": {"method": "r²SCAN", "program": "dft", "energy_above_hull_meV_per_atom": 0, "magnetic_order": "antiferromagnetic"}, "notes_on_the_results": {"notes": ["In the calculated order, Co spins are opposed in all of the Co–Co pairs at 4.66 Å and in none at 6.59 Å. In the calculated order, Ce spins are opposed in all of the Ce–Ce pairs at 4.66 Å and in none at 4.79 Å. The real crystal's pattern can be another.", "It isn't an altermagnet, since a translation takes one spin's atoms to the other's, which makes the two spins' bands the same at every k-point. None of the orders that were searched is one."]}}